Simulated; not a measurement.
{"what": "The least recoil energy that knocks Mo off a surface, as in sputtering and in the ion step of plasma atomic layer etching", "surface": "bare Mo(100), then modified (added F: 8 in the cell, or 10.1 per nm²)", "kick": "It's given to the Mo atom, along the outward normal.", "series": "Other records change the material, its ending, the modifier, its coverage, the kicked atoms or the angle.", "method": "Born–Oppenheimer molecular dynamics in plane-wave PAW DFT, with r²SCAN in VASP, a cutoff of 400 eV and no dipole correction. It has a shifted 2×2 mesh, Gaussian smearing of 0.2 eV, whose free energy it follows, and the PAW files F and Mo.", "search": "The kicked atoms are given one common velocity, and the rest start still, at 0 K. Velocity Verlet moves them on VASP's forces, with no thermostat and a time step that keeps each move under about 0.1 Å. As bonds stretch, the electrons are solved again from spin-polarised starts, and a lower state is taken. A trial near the threshold then goes back to about where that state became the lower. The energy that it still gains is added to the outward motion of the kicked atoms and their ligands. A trial ends once the leading atom has turned back, or has come clear, with whatever it carries, by 2.5 Å more than the covalent radii's sum and at least 4 Å, or by 0.8 Å less once it's over the whole slab and pulled by under 0.2 eV/Å. One that does neither in 1.6 ps or 700 steps, or that nears the slab's next image, counts as not leaving. One that is clear counts as leaving if it has energy to spare. That is its kinetic energy along the normal, less the binding that remains and the numerical drift of the total energy, of which a hot molecule, or one with atoms that weren't kicked, is charged only its rise's share. The binding comes from the slab and the fragment calculated apart, each neutral and as it stands. Kicks are tried until one that takes it off and one that doesn't lie within 6%. That assumes that a stronger kick never does less, which can fail where the atom runs into others or can take them with it. Where that seemed likely, a weaker kick was tried too.", "limits": "This is one site and one direction, and counts only the first flight. What leaves is taken to be neutral, and the electrons stay in their lowest state that was found. Their total spin is free to change, which a real flight may be too quick for, and would then cost more. There are no vibrations, which would spread the threshold, and no spin–orbit coupling, which would lower it for a heavy open-shell atom. It isn't the ion energy at which sputtering begins, since an ion passes on only part of its energy, and that has to be turned outwards.", "check_against_measurements": "Three thresholds in r²SCAN were checked against electron-beam damage. A threshold's largest part is the energy to free an atom, which was checked by 24 elements' cohesive energies, without zero-point or spin–orbit terms. In r²SCAN those are a mean of 0.36 eV (6%) off, and the differences between elements 0.51 eV (25%), of which 94% have the right sign. The three thresholds meet the marks that were set beforehand, but those differences miss theirs, of 20%, so a comparison between elemental solids is rough. Mo's own cohesive energy is 5.70 eV, 16.5% under the measured one (Kittel, 2005). Its bonds to other elements weren't checked.", "slab": "Mo₅₆F₈, over 79 Å². The slab was cut from the bulk crystal, with 7 atomic layers. The lowest 2 are held at the bulk's places. The modified layer is the lowest, in r²SCAN+rVV10 in our DFT code, of those that learned potentials proposed after 13,222 trial structures. A plasma leaves a layer that is less ordered, and often thicker. Its lattice is r²SCAN+rVV10's, from our DFT code. Its free atoms were relaxed in r²SCAN in VASP, to a largest force of 0.02 eV/Å.", "threshold_in_r²SCAN": {"eV": 9.36, "between_eV": [9.108, 9.609], "found": "as the middle of those two kicks, to within 2.7%", "the_Mo_leaves_just_above_it_as": "Mo", "ratio_to_the_frozen_removal_energy": 1.16}, "the_kicked_atoms": {"about": "In r²SCAN, before the kick. Bonds are judged by distance, up to 1.25 times the covalent radii's sum, but none is counted between a compound's cations, and only one for an H on a non-metal. Bader's charges scatter by about 0.1 e between like atoms.", "kicked_mass_Da": 96.0, "depth_of_the_Mo_under_the_highest_atom_Å": 1.43, "bonds_to_the_rest_Å": {"Mo–Mo": [2.69, 2.69, 2.69, 2.69, 3.1, 3.14, 3.14, 3.14, 3.14], "Mo–F": [2.12, 2.13]}, "in_the_way": "Going straight, a kicked Mo would pass 1.57 Å from F 36. They're 2.12 Å apart at rest, and their covalent radii sum to 2.11. So it probably has to squeeze past, and the threshold may not be a measure of its bonds alone.", "Bader_charges_e": {"the_kicked_Mo": 0.59, "mean_of_the_atoms_that_hold_it": {"F": -0.66, "Mo": 0.28}}}, "frozen_removal_energy": {"about": "The energy to take the kicked atoms far away with every atom frozen, theirs and the slab's, as single points on the r²SCAN structure. The slab and the free atoms are each neutral, and each the lowest that a few starting spins led to. The other methods start from r²SCAN's electronic states, and only rVV10 has long-range dispersion. Nothing relaxes, so it's more than a desorption energy.", "eV": {"r²SCAN": 8.07, "r²SCAN+rVV10": 8.49, "PBEsol": 9.64, "RPBE": 7.5}, "the_methods": "agree that it costs energy", "spread_eV": 2.14, "spread_%_of_r²SCAN's": 26.5, "moments_in_r²SCAN_μB": {"free Mo": 6, "the slab that is left": 0.14}}, "trials_in_r²SCAN": [{"kick_eV": 9.108, "outcome": "the Mo turned back", "after_fs": 380, "steps_calculated": 122, "highest_rise_Å": 4.63, "gained_by_changes_of_spin_state_eV": 0.01, "drift_of_the_total_energy_%_of_the_kick": -0.4}, {"kick_eV": 9.609, "outcome": "Mo leaves", "after_fs": 189, "steps_calculated": 64, "highest_rise_Å": 4.53, "kinetic_energy_along_the_normal_eV": 0.68, "binding_that_remains_eV": 0.37, "spare_eV": 0.38, "drift_of_the_total_energy_%_of_the_kick": -0.7}, {"kick_eV": 11.59, "outcome": "Mo leaves", "after_fs": 154, "steps_calculated": 57, "highest_rise_Å": 4.86, "kinetic_energy_along_the_normal_eV": 2.85, "binding_that_remains_eV": 0.32, "spare_eV": 2.62, "drift_of_the_total_energy_%_of_the_kick": -0.7}], "the_slowest_flight_that_left": {"about": "In r²SCAN, after the kick of 9.609 eV. The rise, the kinetic energy and the pull are along the normal, for the centre of mass of the kicked atoms with any ligands that hung on them, less any that have broken away. Their moment is that within the PAW spheres, which hold only part of it.", "columns": ["fs", "rise_Å", "kinetic_energy_eV", "the_cell's_potential_energy_eV", "pull_back_eV_per_Å", "moment_μB"], "rows": [[13.73, 0.58, 7.35, 1.88, 5.99, 1.37], [26.35, 1.02, 5.18, 2.24, 3.02, 2.57], [43.23, 1.54, 4.47, 3.84, 0.52, 3.68], [61.49, 2.08, 4.15, 5.19, 0.81, 4.01], [77.41, 2.52, 3.64, 5.22, 1.46, 4.14], [97.03, 3.02, 2.85, 5.63, 1.63, 4.25], [119.91, 3.53, 1.99, 6.63, 1.84, 4.29], [149.33, 4.03, 1.04, 8.06, 1.58, 4.38], [188.56, 4.53, 0.68, 8.3, 0.18, 4.53]], "hardest_pull_eV_per_Å": 6.4, "at_a_rise_of_Å": 0.49, "as_Mo_comes_clear": {"angle_from_the_normal_deg": 0, "kinetic_energy_of_its_sideways_motion_eV": 0.0, "kinetic_energy_of_the_slab_eV": 0.62, "largest_move_of_an_atom_of_the_slab_Å": 0.35}}, "least_energy_of_a_particle_that_could_give_the_kick": {"about": "By the kinematics of one elastic head-on collision, from the r²SCAN threshold. They hold only for one direct hit from behind the atom, as by an electron that has crossed a thin foil, and aren't thresholds for a plasma's ions.", "an_ion_eV": {"He": 60.9, "Ne": 16.3, "Ar": 11.3, "Kr": 9.4, "Xe": 9.59}, "an_electron_keV": 313.0}, "tests_of_the_method": {"The frozen removal energy in r²SCAN on a shifted 4×4 mesh": {"eV": 8.06, "difference_eV": -0.01, "difference_%": -0.1}}, "structure": {"about": "In Å, with atoms counted from 0.", "cell": [[8.893, 0.0, 0.0], [0.0, 8.893, 0.0], [0.0, 0.0, 24.8]], "symbols": ["Mo", "Mo", "Mo", "Mo", "Mo", "Mo", "Mo", "Mo", "Mo", "Mo", "Mo", "Mo", "Mo", "Mo", "Mo", "Mo", "Mo", "Mo", "Mo", "Mo", "Mo", "Mo", "Mo", "Mo", "Mo", "Mo", "Mo", "Mo", "Mo", "Mo", "Mo", "Mo", "Mo", "Mo", "Mo", "Mo", "F", "F", "F", "F", "Mo", "Mo", "Mo", "Mo", "Mo", "Mo", "Mo", "Mo", "Mo", "Mo", "Mo", "Mo", "Mo", "Mo", "Mo", "Mo", "Mo", "Mo", "Mo", "Mo", "F", "F", "F", "F"], "positions": [[0.0, 2.223, 2.0], [2.223, 4.446, 2.0], [0.0, 6.67, 2.0], [2.223, 0.0, 2.0], [4.446, 2.223, 2.0], [6.67, 4.446, 2.0], [4.446, 6.67, 2.0], [6.67, 0.0, 2.0], [0.0, 0.0, 3.572], [2.223, 2.223, 3.572], [0.0, 4.446, 3.572], [2.223, 6.67, 3.572], [4.446, 0.0, 3.572], [6.67, 2.223, 3.572], [4.446, 4.446, 3.572], [6.67, 6.67, 3.572], [0.0, 6.669, 5.118], [2.223, 0.0, 5.118], [4.446, 6.669, 5.118], [6.669, 0.0, 5.118], [0.0, 4.446, 6.717], [2.223, 6.669, 6.717], [4.446, 4.446, 6.717], [6.669, 6.669, 6.717], [0.0, 2.223, 8.251], [2.223, 4.446, 8.251], [4.446, 2.223, 8.251], [6.669, 4.446, 8.251], [-0.001, 0.0, 9.838], [2.222, 2.223, 9.838], [4.446, 0.0, 9.838], [6.669, 2.224, 9.838], [-0.002, 6.671, 11.346], [2.221, 0.002, 11.346], [4.444, 6.671, 11.346], [6.667, 0.002, 11.346], [7.778, -1.111, 12.777], [1.111, 5.561, 12.777], [3.335, 7.784, 12.777], [5.555, 5.558, 12.777], [0.0, 11.116, 5.118], [2.223, 4.446, 5.118], [4.446, 11.116, 5.118], [6.669, 4.446, 5.118], [0.0, 8.893, 6.717], [2.223, 11.116, 6.717], [4.446, 8.893, 6.717], [6.669, 11.116, 6.717], [0.0, 6.669, 8.251], [2.223, 8.893, 8.251], [4.446, 6.669, 8.251], [6.669, 8.893, 8.251], [0.0, 4.447, 9.838], [2.223, 6.67, 9.838], [4.446, 4.446, 9.838], [6.669, 6.669, 9.838], [-0.002, 11.118, 11.346], [2.221, 4.448, 11.346], [4.444, 11.118, 11.346], [6.667, 4.448, 11.346], [7.781, 3.338, 12.777], [1.109, 10.005, 12.777], [3.332, 12.228, 12.777], [5.558, 10.007, 12.777]], "held_atoms": [0, 1, 2, 3, 4, 5, 6, 7, 8, 9, 10, 11, 12, 13, 14, 15], "kicked_atoms": [32], "direction_of_the_kick": [0, 0, 1], "moves_of_over_0.2_Å_by_the_end_of_the_trial_at_9.609_eV": {"Mo 32": [0.0, 0.0, 4.53], "F 36": [-0.05, 0.06, -0.34], "F 37": [0.05, -0.06, -0.34]}}, "run_times": ["r²SCAN relaxation in VASP (64 atoms): 1,385 s on 32 vCPUs (Intel Xeon).", "single point in VASP (r²SCAN), 6 runs (63 to 64 atoms): 303 to 1,550 s each on 32 vCPUs (AMD EPYC).", "single points of a free atom or molecule in VASP, in several spin states (r²SCAN) (1 atoms): 260 s on 16 vCPUs (AMD EPYC).", "a leg of a r²SCAN trajectory in VASP, 12 runs (64 atoms): 3,139 to 14,530 s each on 32 vCPUs (AMD EPYC, Intel Xeon).", "single points in VASP (r²SCAN, r²SCAN+rVV10, PBEsol, RPBE), 2 runs (63 to 64 atoms): 352 to 420 s each on 32 vCPUs (AMD EPYC, Intel Xeon).", "single points of a free atom or molecule in VASP, in several spin states (r²SCAN, r²SCAN+rVV10, PBEsol, RPBE) (1 atoms): 277 s on 16 vCPUs (AMD EPYC).", "r²SCAN single point in VASP, with Bader's charges by critic2 (64 atoms): 553 s on 32 vCPUs (AMD EPYC)."]}